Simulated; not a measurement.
{"formula": "Ho2Ni2Sn", "space_group": "P4/mbm", "property": "Bader charges", "method": {"name": "r²SCAN, with Bader's analysis of the density", "program": "our DFT code", "known_error": "In our tests on ten compounds of lanthanides with 4f in the core, our DFT code's charge on the lanthanide was 0.03 to 0.08 e higher than VASP's, and no other element's differed by more."}, "notes": ["A Bader charge is not an oxidation state: in a salt it's usually smaller, and in an alloy it also counts how the atoms share the space.", "Our own script averages the atoms' charges, and gives any maximum of the density on a bond between two like atoms of a non-metal or metalloid to those atoms.", "Electrons between the atoms, as in an electride, count as an atom's unless the density has a maximum there.", "The values leave out spin–orbit coupling.", "The remaining notes are on the crystal's structure and ground state.", "A real form can lie above another if it is made at high pressure or temperature. DFT can also misrank two forms, as r²SCAN puts rutile above anatase, and hcp Co above bcc.", "Ho is calculated as trivalent, with its 4f electrons held in the core, so their moment and levels are left out. Its PAW file is pslibrary's, regenerated with an added f projector that was set by agreement with VASP.", "The ground state's values with spin–orbit coupling are our DFT code's without it, plus the changes that VASP finds in r²SCAN, since our DFT code can't add it with our PAW files that hold 4f electrons in the core."], "values": {"mean_charges_e": {"Ho": 1.45, "Ni": -1.04, "Sn": -0.83}, "mean_basin_volumes_Å3": {"Ho": 16.1, "Ni": 18.3, "Sn": 27.4}}, "structure": {"cell": {"a": 7.281, "c": 3.624}, "sites": [["Ho", "4g", 0.1742, 0.6742, 0], ["Ni", "4h", 0.38, 0.88, 0.5], ["Sn", "2b", 0, 0, 0.5]], "relaxed_in": "r²SCAN", "starting_structure": "a calculated one from the Materials Project"}, "ground_state": {"method": "r²SCAN", "program": "our DFT code", "energy_above_hull_meV_per_atom": 20, "magnetic_order_without_4f_moments": "none"}, "notes_on_the_results": {"notes": ["The remaining notes are on the crystal's structure and ground state.", "The crystal lies 20 meV per atom above another structure of this formula, one built by analogy with a form of Ho₂Ni₂Pb, in space group Cmmm."]}, "run_times": {"this_property": ["Our DFT code, r²SCAN single point with Bader charges (10 atoms, 448 k-points): 33 s on 4 vCPUs (AMD EPYC)."]}}